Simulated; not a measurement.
{"material": "amorphous Sb₁₃Ge₅Te₇₆S₆", "nominal_atomic_percent": {"Ge": 5.0, "S": 6.0, "Sb": 13.0, "Te": 76.0}, "how_its_cells_were_made": "A learned potential (a NEP) cooled 6 melts of about 100 atoms (starting temperature 1200 K) at 0.7 K/ps, under 0.3 GPa, and another, PET-MAD, annealed them. VASP, in r²SCAN+rVV10 without spin, then relaxed each glass's atoms and volume at 0 K. The melts were cooled under a load, which was chosen to bring six trial glasses near their measured densities. So fast a quench leaves more disorder than a real glass has, and the composition may really crystallise or unmix.", "cell": "Number 3 of 6. One cell's values scatter about the glass's.", "atoms_in_the_cell": {"Ge": 5, "S": 6, "Sb": 12, "Te": 74}, "structure": {"method": "A learned potential's quench, last relaxed in r²SCAN+rVV10 by our DFT code.", "cubic_cell_side_angstrom": 14.923, "positions_angstrom": {"Ge": [[9.78, 7.0, 10.82], [11.1, 11.57, 1.55], [14.29, 10.32, 2.3], [12.28, 12.24, 4.85], [10.42, 0.06, 0.45]], "S": [[8.46, 6.98, 1.74], [2.47, 3.98, 3.1], [12.17, 9.62, 1.82], [10.44, 12.34, 3.56], [0.27, 10.97, 0.36], [12.25, 10.59, 6.31]], "Sb": [[13.42, 12.53, 9.64], [12.14, 6.01, 13.71], [5.91, 10.76, 13.4], [7.91, 5.85, 14.53], [14.02, 7.37, 10.23], [4.25, 3.12, 9.86], [2.33, 9.56, 0.3], [6.9, 8.88, 2.08], [4.07, 14.85, 6.69], [11.7, 8.47, 4.89], [4.24, 2.52, 3.98], [3.61, 5.27, 1.33]], "Te": [[10.01, 14.12, 7.87], [7.46, 8.37, 10.14], [9.05, 11.12, 7.34], [5.52, 3.56, 12.44], [11.99, 4.96, 11.14], [3.48, 11.97, 14.29], [9.43, 2.9, 9.38], [4.68, 9.67, 10.89], [5.93, 0.84, 9.3], [0.27, 4.55, 7.08], [2.9, 3.36, 13.94], [7.08, 12.08, 8.98], [9.65, 7.88, 13.33], [12.91, 3.12, 8.16], [14.87, 2.95, 10.93], [8.5, 11.42, 11.26], [3.54, 1.03, 0.51], [4.9, 9.97, 6.57], [6.75, 12.13, 4.65], [12.14, 14.53, 6.14], [10.15, 4.05, 0.35], [7.93, 3.02, 7.02], [8.87, 11.06, 0.26], [2.27, 1.25, 10.78], [11.1, 1.23, 2.69], [1.95, 10.42, 11.67], [0.77, 9.58, 9.31], [8.32, 1.4, 3.05], [11.54, 9.05, 9.93], [2.57, 11.38, 6.3], [6.08, 3.91, 1.54], [14.56, 4.42, 14.2], [0.57, 8.51, 3.73], [9.88, 1.85, 13.5], [6.14, 4.97, 4.53], [0.25, 13.33, 11.77], [1.48, 5.36, 9.97], [4.86, 6.81, 11.47], [14.06, 7.13, 7.19], [8.8, 14.11, 12.06], [11.65, 14.7, 10.28], [5.08, 12.26, 2.37], [7.15, 14.81, 5.17], [8.04, 8.41, 7.21], [2.32, 6.32, 12.55], [11.28, 6.0, 2.84], [2.51, 13.23, 8.47], [11.76, 3.05, 5.55], [8.19, 13.69, 1.23], [4.8, 13.99, 11.14], [14.4, 12.63, 3.46], [9.62, 4.66, 4.91], [12.27, 10.32, 12.37], [12.29, 13.25, 14.82], [14.55, 1.85, 1.77], [1.06, 14.75, 0.5], [4.82, 7.36, 3.65], [13.57, 0.62, 12.47], [6.39, 14.25, 13.51], [11.2, 7.05, 7.36], [0.1, 6.25, 1.39], [14.02, 8.33, 13.13], [13.69, 4.77, 3.48], [0.15, 1.21, 4.5], [2.53, 14.7, 4.12], [2.43, 6.22, 5.7], [14.7, 13.95, 7.45], [6.1, 5.42, 7.46], [7.97, 4.6, 10.93], [5.46, 8.18, 14.62], [8.97, 8.9, 4.47], [3.06, 10.08, 3.04], [3.87, 7.43, 7.71], [3.18, 2.6, 6.72]]}}, "density": {"method": "The volume that VASP's r²SCAN+rVV10 gave after the learned potential's quench.", "known_error": "It was about 4% under the measured density in 32 chalcogenide glasses and films.", "g_per_cm3": 5.73}, "thermal_conductivity": {"method": "Calculated by the harmonic theory of Allen and Feldman, in r²SCAN+rVV10 without spin, by our plane-wave PAW DFT code. That relaxed the cell's atoms again at its volume, to 0.003 eV/Å, and found its force constants by perturbation theory, at 300 eV and Γ. They were interpolated to 4×4×4 wavevectors. The long-ranged forces of the Born charges are left out in this cell, where the filled and empty levels at that k-point, which may be a defect's, lie within 0.5 eV, and the levels there are smeared by 0.05 eV. A mode's diffusivity sums its couplings to the others by the heat flux, and we gave that sum's delta function a Gaussian's standard deviation of 0.28 meV, which is four spacings of the lower half of the modes. The modes have Bose–Einstein statistics, and the structure is frozen at every temperature. Anharmonicity, the long free paths of sound waves, any electrons' heat and a film's interfaces are left out.", "known_error": "It usually reads low, and it failed its check on changes. For about 35 chalcogenide glasses and films at room temperature, it gave a median of about 0.75 of the measured value, and 0.6 to 1.15 for eight in ten. Most bulk selenides read about 0.7, as did Ge₂Sb₂Te₅, the best-measured film, while one laboratory's films and two Te-rich glasses mostly read high. It followed the changes among bulk Ge–Ga–Se glasses, but among like tellurides it did worse than assuming none. Other temperatures are unchecked, and many such glasses soften or crystallise below 600 K.", "at_300_k_w_per_m_k": 0.151, "along_x_y_and_z_at_300_k_w_per_m_k": [0.163, 0.141, 0.15], "by_temperature_w_per_m_k": {"100 K": 0.143, "150 K": 0.148, "200 K": 0.15, "250 K": 0.151, "300 K": 0.151, "400 K": 0.152, "500 K": 0.152, "600 K": 0.152}}, "run_times": ["r²SCAN+rVV10 relaxation, perturbation theory and Allen–Feldman sums in our DFT code (97 atoms): 1,236 s on 16 vCPUs (AMD EPYC)."]}